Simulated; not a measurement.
{"formula": "HfTiPdAg", "space_group": "P4mm", "property": "electric field gradients and quadrupole couplings", "method": {"name": "r²SCAN", "program": "our DFT code", "known_error": "In our tests on 74 crystals, none a known magnet or with a U, 83 quadrupole couplings lay typically 10% from the measured ones, but small ones can be far off, and in four salts with nearly degenerate d orbitals Fe's Mössbauer splittings were mostly 1.6 to 3 times too large."}, "notes": ["The gradients are for atoms at rest. Vzz is the tensor's principal value of largest size. A coupling is the size of eQVzz/h, for the isotope's tabulated quadrupole moment Q (Stone, IAEA, INDC(NDS)-0833, 2021).", "Spin–orbit coupling is left out, which can move the gradients at and beside Hf. In our tests it moved some heavy elements' by next to nothing, and Bi's in Bi₂Se₃ by over half.", "The gradient at Pd is what is left of large parts that cancel. In our repeats of gradients over 0.3 × 10²¹ V/m² that passed our other checks, our DFT code's and VASP's sizes differed by over a quarter at 3 of 36 sites of Pd and 12 of 55 of Pt.", "The gradients are those of the magnetic state, whose order, uneven filling of the orbitals or slight distortion can give a site a gradient or an asymmetry that the structure's symmetry forbids. Where it makes a site's atoms differ, the largest is given. An NQR line leaves out the hyperfine field of that order, which would split it."], "caution": "Some of these results are doubtful; see the notes after them.", "structure": {"cell": {"a": 3.321, "c": 6.337}, "sites": [["Hf", "1a", 0, 0, 0], ["Ti", "1b", 0.5, 0.5, 0.2852], ["Pd", "1b", 0.5, 0.5, 0.7699], ["Ag", "1a", 0, 0, 0.5167]], "relaxed_in": "r²SCAN", "starting_structure": "a calculated one from the Alexandria database"}, "values": {"sites": {"Hf": {"Vzz_1e21_V_per_m2": 9.36, "asymmetry": 0.0, "isotope": "177Hf", "quadrupole_coupling_size_MHz": 763, "highest_NQR_line_MHz": 163}, "Ti": {"Vzz_1e21_V_per_m2": 1.83, "asymmetry": 0.0, "Vzz_axis": "along c (towards a neighbouring Pd)", "isotope": "49Ti", "quadrupole_coupling_size_MHz": 10.9, "highest_NQR_line_MHz": 2.34}, "Pd": {"Vzz_1e21_V_per_m2": -8.66, "asymmetry": 0.0, "isotope": "105Pd", "quadrupole_coupling_size_MHz": 138, "highest_NQR_line_MHz": 41.5}, "Ag": {"Vzz_1e21_V_per_m2": -6.42, "asymmetry": 0.0}}}, "ground_state": {"method": "r²SCAN", "program": "our DFT code", "energy_above_hull_meV_per_atom": 29, "magnetic_order": "antiferromagnetic", "kind_of_order_is_decided_in_this_method": false}, "notes_on_the_results": {"notes": ["At Hf, Pd and Ag, a coarser mesh of k-points may change the gradient by up to a quarter, or by 0.04 × 10²¹ V/m² where it is small.", "The remaining notes are on the crystal's structure and ground state.", "The magnetic order is undecided, since the lowest states are too close to rank with confidence. Only some starts reach its moments, and DFT often gives such a metal moments that the real one lacks, so this one's may not be real."]}, "run_times": {"this_property": ["Our DFT code, r²SCAN single point with electric field gradients, 2 runs (8 atoms, spin-polarised): 92 s (1,600 k-points) and 2.4 min (3,087 k-points) on 16 vCPUs (AMD EPYC)."]}}